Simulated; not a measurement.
{"formula": "CdZn3Se4", "space_group": "P-43m", "property": "point defect", "of": {"defect": "Er on Cd's site"}, "method": {"name": "HSE06 supercell at one k-point, with the atoms held where r²SCAN left them after a search in PBEsol, and corrected for its size, with the 4f electrons of Er held in the core, as many as Er³⁺ has", "program": "VASP 6.6.1, with our DFT code for the band gap and the permittivities, and pydefect 0.10.1 for the correction", "known_error": "This sort of defect wasn't checked systematically, but donors' levels deeper than 0.1 eV were 0.3 eV from measured ones on average, and anion vacancies' 0.5 eV; any level at which the 4f shell of Er gains or loses an electron is missing, and so is any charge that needs one."}, "notes": ["Charges from +1 to −1 were calculated, in a supercell of 48 atoms whose images lie 10.0 Å apart. There, at one mean-value k-point, away from Γ, VASP relaxed twelve defect structures with PBEsol, and then, with r²SCAN, the best at each charge that the defect held. A relaxation stops, often at its first step in the second functional, once it is predicted to gain under 4 meV more in the first or 8 meV in the second, and that gain is counted. One that runs out of steps may have up to 50 meV left. The size correction (after Kumagai and Oba) uses a static permittivity of 9.7.", "The 4f electrons of Er are held in the core, so any band edge, level or trapping that they would bring is left out.", "Only the nearest neighbours are listed, so longer bonds may be left out.", "A shallow level's depth isn't the hybrid's own, since the model takes its mass and permittivity from the study in r²SCAN.", "The remaining notes are on the crystal's structure and ground state.", "The gap in r²SCAN is typically 20 to 30% too narrow, by our tests."], "caution": "The crystal's structure or ground state is in some doubt; see the notes after the results.", "structure": {"cell": {"a": 5.783}, "sites": [["Cd", "1a", 0, 0, 0], ["Zn", "3c", 0, 0.5, 0.5], ["Se", "4e", 0.2615, 0.2615, 0.2615]], "relaxed_in": "r²SCAN", "starting_structure": "a calculated one from the Materials Project"}, "values": {"host_band_gap_eV": 2.1, "stable_charges": [1, 0], "transition_levels": [{"charges": "+1/0", "above_valence_band_eV": 2.08, "below_conduction_band_eV": 0.02, "kind": "shallow donor"}]}, "ground_state": {"method": "r²SCAN", "program": "our DFT code", "energy_above_hull_meV_per_atom": 14, "magnetic_order": "none"}, "notes_on_the_results": {"notes": ["VASP then ran HSE06 on two of the defect's structures and on the perfect cell, with the atoms held. Those are the states that were stable in r²SCAN or might become so, and the hybrid hasn't tested any other charge. The valence-band top is the perfect cell's highest level, moved by r²SCAN's step from its k-point to the true top, and the gap of 2.1 eV is HSE06's by our DFT code.", "As the Fermi level rises through the gap, the defect's charge goes from +1 to 0. (+1/0) is shallow: no deeper state of its electron was found, and a hydrogen-like model with a calculated band mass of 0.13 free-electron masses binds it by roughly 0.019 eV. No negative state was found to be stable in the gap.", "Counting from the valence-band top, the study from r²SCAN's energies, in the same gap, has (+1/0) shallow, about 0.019 eV from the conduction-band bottom by a hydrogen-like model.", "At a charge of +1, it has 4 Se at 2.69 Å, where Cd had 4 Se at 2.62 Å.", "The remaining notes are on the crystal's structure and ground state.", "Learned potentials relaxed some other structures of this formula and put them higher, and DFT didn't calculate them, so one may still be lower."]}, "run_times": {"this_property": ["Our DFT code, r²SCAN single point (8 atoms, 54 k-points): 6 s on 4 vCPUs (Intel Xeon).", "Our DFT code, HSE06 single point (8 atoms, 54 k-points): 16 s on 16 vCPUs (Intel Xeon).", "Our DFT code, r²SCAN single point with band energies (8 atoms, 5×5×5 k-mesh, bands at 4 k-points): 6 s on 4 vCPUs (Intel Xeon).", "Our DFT code, r²SCAN DFPT Γ-point phonons, permittivity and Born charges with their ground state (8 atoms, 5×5×5 k-mesh, 7×7×7 k-mesh for the density and further k-points of its own for the field's response): 54 s on 16 vCPUs (Intel Xeon).", "pydefect, finite-size charge corrections, 13 runs: 2 to 4 s each on 4 vCPUs (AMD EPYC), summing to 35 s.", "Its runs, timed or not, include those on the perfect crystal, and the semilocal search for the defect's structures."]}}